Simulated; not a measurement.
{"formula": "DyCd2", "space_group": "P6/mmm", "property": "orbital make-up of the electronic states", "method": {"name": "r²SCAN, with Löwdin's projections of the states", "program": "our DFT code", "known_error": "In our tests on 61 crystals, our DFT code and VASP agreed within 0.05 eV on a centre and 1 point on a share nine times in ten, but another choice of orbitals often changes a share by 10 to 60% of itself, and typically moves a centre by 0.1 eV, or by 0.3 for an early metal's d and 0.7 for a metal's p."}, "notes": ["Our DFT code projects the states on free atoms' orbitals, made orthogonal by Löwdin's method, and our own script averages over energy, so counts and shares are approximate.", "A shell's centre is the mean energy of the middle 80% of its filled states, over all its element's atoms, and its marks are the means around their 10% and 90% points. Its count includes its share of the bonds, so a formally empty shell has one too.", "In our tests against measurement (in arXiv:1505.05245 and arXiv:2007.11150), r²SCAN put the d states of Zn and Cd 1.6 to 3.2 eV too high.", "Energies are from the Fermi level, and states are counted down to −17 eV. A shell may have gaps between its marks, so its centre is a mean and needn't be a level. Weight in a distant band can pull a mark far out, and the centre too.", "Densities of states are of both spins, and are converged to about 5%, except beside narrow peaks and in dips. Those at the Fermi level are averaged over about 0.1 eV, so beside a steep edge they take in its tail.", "The rest of the states lies in shells that aren't named, such as most elements' outer s, or in no orbital, as between the atoms. Most metals' empty p shells aren't projected on, so their neighbours' counts and shares take in part of that weight.", "The d shell of Dy is wide enough to take in part of the neighbours' states, so its weight in the filled states and at the Fermi level can be too high.", "The remaining notes are on the crystal's structure and ground state.", "Dy is calculated as trivalent, with its 4f electrons held in the core, so their moment and levels are left out. Its PAW file is pslibrary's, regenerated with an added f projector that was set by agreement with VASP."], "structure": {"cell": {"a": 4.897, "c": 3.467}, "sites": [["Dy", "1a", 0, 0, 0], ["Cd", "2d", "1/3", "2/3", 0.5]], "relaxed_in": "r²SCAN", "starting_structure": "a calculated one from the Materials Project"}, "values": {"filled_shells": {"Dy 5d": {"electrons_per_atom": 2.6, "centre_eV": -1.74, "lower_mark_eV": -5.3, "upper_mark_eV": -0.2}, "Cd 4d": {"electrons_per_atom": 9.9, "centre_eV": -9.05, "lower_mark_eV": -9.6, "upper_mark_eV": -8.5}}, "states_at_the_fermi_level_per_eV_per_atom": 0.65, "mean_states_per_eV_per_atom_in_ranges_from_the_fermi_level": {"−1.5 to 0 eV": 0.6, "−0.3 to 0 eV": 0.61, "0 to 0.3 eV": 0.73, "0 to 1.5 eV": 0.5}, "shares_at_the_fermi_level_percent": {"Dy 5d": 69, "Cd 4d": 2, "the rest": 29}, "states_at_the_fermi_level_per_eV_per_atom_of_its_element": {"Dy 5d": 1.35, "Cd 4d": 0.016}}, "ground_state": {"method": "r²SCAN", "program": "our DFT code", "energy_above_hull_meV_per_atom": 0, "magnetic_order_without_4f_moments": "none"}, "notes_on_the_results": {"notes": ["Within 1.5 eV of the Fermi level the density of states, per eV and atom and averaged over about 0.1 eV, is highest (0.80) at +0.30 eV. It stays above half of that from −1.43 to +0.93 eV. Within 1.5 eV of the Fermi level it is lowest (0.25) at +1.45 eV.", "The remaining notes are on the crystal's structure and ground state.", "An estimate puts this formula's other structure higher. It rests on a stored DFT result in our DFT code's r²SCAN+rVV10, shifted by a fit to the scale of our DFT code's r²SCAN. Only the shift depends on a structure that a learned potential relaxed."]}, "run_times": {"this_property": ["Our DFT code, r²SCAN single point with density of states (3 atoms, 810 k-points, 4,864-point k-mesh for the density of states): 13 s on 4 vCPUs (AMD EPYC)."]}}